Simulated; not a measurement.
{"step": "Mo(CH2CHCH2)Cp(CO)2* → Mo(cyclo[CCHCHCHCH])(CH2CHCH2)(CO)2* + H*", "covered_by": "NH*, 16 in the cell, or 9.1 a nm²", "abbreviations": {"Cp": "cyclopentadienyl, C5H5"}, "face": "Mo(110)", "about": "Part of a network of reactions for the thermal atomic layer deposition of Mo on itself. The slab was cut from the crystal at rev-vdW-DF2's lattice (a = 3.149 Å), and is 6.7 Å thick, with its lowest 50% of atoms held. In rev-vdW-DF2's tests of this slab with Cl, CO and an adatom, a finer k-mesh than the energies' moved an energy of adsorption by up to 0.03 eV (1.5%), a wider cell (where the site was the same) by 0.02 eV (0.8%), and more held layers by 0.02 eV (0.9%), where the percentages are of those energies' mean size. ", "method": "Plane-wave PAW DFT in our DFT code. rev-vdW-DF2 made the structures and vibrations, from starts that learned potentials proposed, and r²SCAN+rVV10, optB88-vdW and RPBE are single points on those structures. optB88-vdW is close kin to rev-vdW-DF2, so their agreement shows little. RPBE has no dispersion, so it binds large fragments too weakly, to the slab and to each other. A star marks what is adsorbed. Energies are electronic, with no zero-point energy unless they say so. PET-MAD ran with D3 dispersion. The slab is Mo100, with its lowest 50 atoms held, in a cell of 1.75 nm² by 25 Å, with a dipole correction. Its k-mesh is 2×2 shifted for structures and 3×3 for energies, which are extrapolated from a Gaussian smearing of 0.2 eV. Each energy had a search for lower electronic states. rev-vdW-DF2's also tested for a magnet, and the other methods have spin only where it found one. In a bond or a structure the slab's atoms are marked (s) and the layer's (l), and z is from the slab's highest atom under the layer alone. Atoms count as bonded within 1.22 times the sum of their covalent radii plus 0.1 Å, and hollows of different stacking aren't told apart. Wavenumbers are with the slab held still, so by the reduced mass the stretch of a bond to one of its atoms is too low, by up to about half where that atom is much the lighter. The layer is held still too, so the stretch of a heavy atom's bond to one of its light atoms can be several times too low. The layer's copies are spectators, and whatever the equation names is added to them. Every structure has that same count, which stay whole on the slab but are arranged anew, and its energy is taken against the layer alone, as its own search arranged it, which needn't be the lowest way. What is added can squeeze the spectators into the rest of a small cell, which can cost more than on a wide face at this coverage. Only a metal atom that is added, bare or in a complex, may bond to spectators, and not if one of its ligands is their like. Any other bond to one counts as another species, and so as another step. Whether such a layer would form, or last at a process's temperature, isn't tested here. Each reactant and product is at its lowest found, in a cell of its own with the whole layer. But Mo(CH2CHCH2)Cp(CO)2* was sought by landing the free molecule, so a lower form may lie behind a barrier. A path may pass through such a form, and the values still count from the given one.", "the_layer_alone_in_rev-vdW-DF2": {"copies_by_their_bonds": {"N to 3 Mo": 11, "N to 4 Mo": 5}}, "search": "The learned potential PET-MAD began 18 scans and 40 guesses with the bonds half made, tried tops in 112 further arrangements of the spectators, and refined the lowest. DFT tried 2 of its lowest paths, and a lower one may exist. Moves between sites, of the spectators too, are taken to be faster than the step.", "known_errors": ["Against 15 barriers of small molecules on Ru, Rh, Ir and NiAl, derived from measurements (three are those of functionals that match molecular beams, one of them RPBE), the mean absolute error was 0.41 eV (46% of the mean size) in rev-vdW-DF2, 0.50 (55%) in r²SCAN+rVV10, 0.35 (39%) in optB88-vdW and 0.16 (18%) in RPBE. On average rev-vdW-DF2 put the 7 from the gas 0.56 eV (77%) too low, the 5 splittings on the surface 0.29 eV (31%) too low and the 3 recombinations 0.28 eV (22%) too high. In rev-vdW-DF2, 29 differences between them of over 0.2 eV (0.87 on average) were 58% off, and 86% had the right sign. So rev-vdW-DF2 missed our pass mark (0.2 eV and 25%, with differences under 50% off and 85% right in sign). RPBE met it. Trends between faces are barely tested. No measured case had a halogen, a precursor or a large ligand, or was on Mo or a silicide.", "In all 26 whole reactions that were checked against tabulated enthalpies (of metal halides, carbonyls and RuO₄), all four methods put the way from the gaseous precursor to the film too far uphill, by a mean 1.6 to 1.9 eV a molecule (47% to 57% of the mean size). Their spread doesn't show this error, and how it's shared among the steps is unknown.", "That check is of clean faces. Among spectators only two values were checked, water's binding among O on Ru and CO's barrier to burning among O on Rh (with 0.44 of a layer, against the measured 0.5), and the mean absolute error was 0.18 eV (20% of the mean size) in rev-vdW-DF2, 0.33 (37%) in r²SCAN+rVV10, 0.18 (21%) in optB88-vdW and 0.27 (30%) in RPBE. These are too few for a pass.", "A lower arrangement may exist. A fragment that is no step's reactant has seldom had such a start.", "Of 161 random states and tops on covered faces, a search twice as long from another seed found one lower by over 0.1 eV for 29 (18%), by 1.12 eV at most, and only a higher one for 25. It found one for 1 of the 2 that had none.", "In 14 random cases with no spin in the narrower cells, VASP's r²SCAN+rVV10 gave the saddles' heights over their two ends within 0.008 eV of this program's on average (1.0% of their mean size), and 0.04 eV at worst."], "outcome": "The top is a saddle that was converged on DFT's forces, with a negative curvature along its mode. DFT relaxations from its two sides gave the structures before and after it. Those could stop at 0.05 eV/Å, so either may be a shelf and no true minimum.", "top_above_the_reactants_eV": {"covered": {"rev-vdW-DF2": 2.44, "r²SCAN+rVV10": 2.61, "optB88-vdW": 2.56, "RPBE": 2.86, "range": "0.42 eV, 16% of their mean size (0.17 eV without RPBE)"}, "clean": {"rev-vdW-DF2": 0.95, "r²SCAN+rVV10": 1.1, "optB88-vdW": 1.05, "RPBE": 1.28}}, "top_above_the_free_molecule_eV": {"covered": {"rev-vdW-DF2": -0.59, "r²SCAN+rVV10": -0.98, "optB88-vdW": -0.14, "RPBE": 3.41, "range": "4.39 eV, 343% of their mean size (0.84 eV without RPBE)", "signs": "differ, but only by RPBE's"}, "clean": {"rev-vdW-DF2": -4.22, "r²SCAN+rVV10": -4.65, "optB88-vdW": -3.81, "RPBE": -1.05}}, "rise_of_the_top_from_the_clean_face_eV": {"rev-vdW-DF2": 3.63, "r²SCAN+rVV10": 3.67, "optB88-vdW": 3.67, "RPBE": 4.46, "range": "0.83 eV, 22% of their mean size (0.04 eV without RPBE)", "signs": "agree"}, "entrance": "PET-MAD pressed the molecule through the layer onto the slab and lifted it off in several ways, and DFT relaxed only the highest point of the lowest one or two, with the height of its centre held and springs that keep its bonds from stretching far, which can raise it. A point whose layer then moved by over 0.8 Å is passed over, so the easiest way in may be lower. It lay 4.3 Å from the slab, and at -0.26 eV against the free molecule in rev-vdW-DF2. So no clear barrier over the gas was seen, but the potential may hide one further in.", "rates": {"about": "By transition-state theory, at kT/h over the highest in free energy of the top and the two sides, with no tunnelling, diffusion or count of equivalent paths. Where two fragments meet, a constant is per site, and is to be multiplied by both coverages. The adsorbate's atoms vibrate harmonically on a rigid slab, with imaginary modes and those under 50 cm⁻¹ raised to that, which understates the entropy of what is loosely bound. They leave out the layer's own vibrations and the entropy of its arrangements. The products apart have no energy here, so no rise to them is counted.", "°C": [200, 300, 400], "forward": {"rev-vdW-DF2_zero_point_change_to_the_top_eV": -0.19, "rev-vdW-DF2_prefactor_over_the_top_at_300_°C_per_s": "9.5e+12", "log10_rate_constant_per_s": {"rev-vdW-DF2": [-11.2, -6.9, -3.9], "r²SCAN+rVV10": [-12.9, -8.3, -5.1], "optB88-vdW": [-12.4, -7.9, -4.7], "RPBE": [-15.6, -10.6, -7.0], "range": [4.4, 3.7, 3.1], "range_without_RPBE": [1.7, 1.4, 1.2]}}, "from_the_gas": {"about": "Of an ideal gas that is trapped at every collision, and then either leaves or takes this step, on 15 sites a nm². It assumes a free way to where the path begins, which may be a ready hole in the layer, so the real chance may be orders of magnitude lower.", "collisions_per_site_and_s_at_10_Pa": [5000.0, 4600.0, 4200.0], "log10_chance_per_collision_if_the_way_in_is_free": {"rev-vdW-DF2": [-0.1, -1.1, -2.0], "r²SCAN+rVV10": [0.0, 0.0, -0.1], "optB88-vdW": [-4.4, -5.0, -5.4], "RPBE": [-42.2, -36.2, -32.0], "range": [42.2, 36.2, 31.9], "range_without_RPBE": [4.4, 5.0, 5.3]}}}, "in_rev-vdW-DF2": {"apart": {"Mo(CH2CHCH2)Cp(CO)2*": "Mo to 4 Mo; C to 2 Mo; C to 1 Mo; C to 3 Mo (×3); H to 1 Mo; O to 2 Mo; O to 1 Mo"}, "along_the_path": {"before": {"eV_against_the_top_on_the_structures_mesh": -1.06, "parting_C14–H15_Å": 1.09, "bonded": "Mo to 3 Mo; C to 1 Mo; C to 2 Mo (×2); C to 3 Mo (×2); O to 1 Mo"}, "top": {"eV_against_the_top_on_the_structures_mesh": 0.0, "parting_C14–H15_Å": 1.41, "bonded": "Mo to 4 Mo; C to 1 Mo (×2); C to 2 Mo (×2); H to 2 Mo; C to 3 Mo (×2); O to 1 Mo"}, "after": {"eV_against_the_top_on_the_structures_mesh": -0.6, "parting_C14–H15_Å": 2.1, "bonded": "Mo to 4 Mo; C to 2 Mo (×3); C to 1 Mo; H to 3 Mo; C to 3 Mo (×2); O to 1 Mo"}}, "at_the_top": {"bonds_to_the_slab_Å": {"Mo1–Mo(s)": [2.63, 2.94, 2.94, 3.4], "C2–Mo(s)": [2.27], "C5–Mo(s)": [2.46, 2.47], "C7–Mo(s)": [2.32, 2.42], "C14–Mo(s)": [2.41], "H15–Mo(s)": [1.83, 2.02], "C20–Mo(s)": [2.2, 2.27, 2.53], "O21–Mo(s)": [2.21], "C22–Mo(s)": [2.11, 2.25, 2.28]}, "own_bonds_Å": {"Mo1–C5": 2.53, "C2–C5": 1.49, "Mo1–H6": 1.97, "C5–H6": 1.16, "C5–C7": 1.48, "Mo1–C10": 2.49, "Mo1–C12": 2.47, "C10–C12": 1.41, "Mo1–C14": 2.29, "C12–C14": 1.44, "Mo1–C16": 2.27, "C14–C16": 1.45, "Mo1–C18": 2.37, "C10–C18": 1.42, "C16–C18": 1.42, "Mo1–C20": 2.02, "C20–O21": 1.29, "Mo1–C22": 2.42, "Mo1–O23": 2.37, "C22–O23": 1.26}, "bader_charge_e": -2.67, "bader_charges_e": {"Mo1": 1.1, "C2": -0.3, "C5": -0.29, "C7": -0.37, "C10": -0.09, "C12": -0.09, "C14": -0.35, "C16": -0.15, "C18": -0.14, "C20": -0.03, "O21": -1.13, "C22": 0.08, "O23": -1.12}, "work_function_eV": {"the_layer_alone": 3.08, "with_it": 3.21}, "wavenumbers_cm-1": "893i 89 103 122 162 166 172 195 206 216 235 255 277 297 305 327 340 355 380 392 407 422 428 432 437 496 508 567 592 611 688 706 773 798 801 819 840 870 892 902 953 959 1003 1023 1026 1046 1088 1107 1160 1188 1263 1267 1296 1331 1351 1386 1386 1393 1427 1617 2340 2902 3004 3007 3053 3122 3133 3142 3152", "to_the_nearest_spectators_Å": ["H17–H(l) 1.99", "H3–N(l) 2.16", "H15–N(l) 2.36"], "structure_Å": "Mo1 0.00 0.00 2.09; C2 -1.94 2.92 2.03; H3 -2.12 3.95 2.35; H4 -2.58 2.26 2.64; C5 -0.52 2.47 2.02; H6 -0.34 1.76 2.90; C7 0.67 3.34 1.84; H8 0.51 4.41 2.02; H9 1.56 3.03 2.40; C10 -0.53 -1.26 4.17; H11 -1.25 -0.88 4.88; C12 -0.84 -2.10 3.07; H13 -1.83 -2.44 2.79; C14 0.33 -2.27 2.25; H15 1.19 -2.83 1.28; C16 1.39 -1.57 2.96; H17 2.43 -1.52 2.65; C18 0.85 -0.92 4.10; H19 1.40 -0.31 4.81; C20 1.80 0.76 1.58; O21 2.92 1.13 2.11; C22 -2.29 0.22 1.36; O23 -2.30 0.22 2.62; Mo(s) 1.73 -0.64 -0.20; Mo(s) 0.79 1.91 0.00; Mo(s) -0.97 -0.70 -0.25; Mo(s) -1.84 1.94 -0.01; Mo(s) 0.07 4.45 -0.23; Mo(s) -0.12 -3.13 0.04; Mo(s) 2.58 -3.26 -0.12; Mo(s) 3.69 1.51 0.07; Mo(s) -3.67 -0.51 -0.07; H(l) 3.95 -2.73 2.23; N(l) -1.19 5.41 1.05; N(l) 2.30 -4.91 1.14"}}, "notes": ["In RPBE the reactant lies above the free molecule at this structure, so barriers and rates from that state mean little there."], "doubts": ["Some of these results are doubtful; see the notes after them."], "notes_on_the_results": {"doubts": ["On PET-MAD 19 of 112 starts of Mo(CH2CHCH2)Cp(CO)2* on the clean face broke up, so it may split as it lands. Its state is only the lowest that stayed whole."]}, "run_times": ["a search for a fragment's layers with the learned potential PET-MAD (158 atoms): 1,638 s on 16 vCPUs (AMD EPYC).", "anneals by molecular dynamics, and relaxations with a learned potential, and not DFT (132 atoms): 91 s on one shared H100.", "relaxations with a learned potential, and not DFT (132 atoms): 2 s on one shared H100.", "rev-vdW-DF2 relaxation of a slab in our DFT code, 5 runs (132 atoms): 108 to 165 s each on 16 vCPUs (AMD EPYC).", "rev-vdW-DF2 single point on a slab in our DFT code, with a search for lower electronic states, 3 runs (132 atoms): 90 to 723 s each on 16 vCPUs (AMD EPYC).", "a search for a fragment's poses with the learned potential PET-MAD (123 atoms): 1,533 s on 16 vCPUs (AMD EPYC).", "a search for a step's saddles with the learned potential PET-MAD, 2 runs (123 to 155 atoms): 1,959 to 6,164 s each on 16 vCPUs (AMD EPYC, Intel Xeon).", "a search for a fragment's poses among spectators with the learned potential PET-MAD (155 atoms): 2,896 s on 16 vCPUs (AMD EPYC).", "rev-vdW-DF2 search for a saddle and its ends in our DFT code, with the learned potential PET-MAD choosing the steps (155 atoms): 14,610 s on 16 vCPUs (Intel Xeon).", "r²SCAN+rVV10 single point on a slab in our DFT code, with a search for lower electronic states, 2 runs (132 to 155 atoms): 503 to 519 s each on 16 vCPUs (AMD EPYC).", "optB88-vdW single point on a slab in our DFT code, with a search for lower electronic states, 2 runs (132 to 155 atoms): 181 to 264 s each on 16 vCPUs (AMD EPYC, Intel Xeon).", "RPBE single point on a slab in our DFT code, with a search for lower electronic states, 2 runs (132 to 155 atoms): 142 to 180 s each on 16 vCPUs (AMD EPYC).", "a run of our DFT code that needed more memory (155 atoms): 635 s on 16 vCPUs (Intel Xeon).", "rev-vdW-DF2 single point on a slab in our DFT code, with a search for lower electronic states (155 atoms): 332 s on 32 vCPUs (AMD EPYC).", "rev-vdW-DF2 force constants of an adsorbate by finite differences in our DFT code, 4 runs (155 atoms): 1,278 to 2,170 s each on 16 vCPUs (AMD EPYC, Intel Xeon)."]}